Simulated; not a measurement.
{"step": "MoHCp(CO)3* → MoCp(CO)3* + H*", "covered_by": "CO*, 16 in the cell, or 9.1 a nm²", "abbreviations": {"Cp": "cyclopentadienyl, C5H5"}, "face": "Mo(110)", "about": "Part of a network of reactions for the thermal atomic layer deposition of Mo on itself. The slab was cut from the crystal at rev-vdW-DF2's lattice (a = 3.149 Å), and is 6.7 Å thick, with its lowest 50% of atoms held. In rev-vdW-DF2's tests of this slab with Cl, CO and an adatom, a finer k-mesh than the energies' moved an energy of adsorption by up to 0.03 eV (1.5%), a wider cell (where the site was the same) by 0.02 eV (0.8%), and more held layers by 0.02 eV (0.9%), where the percentages are of those energies' mean size. ", "method": "Plane-wave PAW DFT in our DFT code. rev-vdW-DF2 made the structures and vibrations, from starts that learned potentials proposed, and r²SCAN+rVV10, optB88-vdW and RPBE are single points on those structures. optB88-vdW is close kin to rev-vdW-DF2, so their agreement shows little. RPBE has no dispersion, so it binds large fragments too weakly, to the slab and to each other. A star marks what is adsorbed. Energies are electronic, with no zero-point energy unless they say so. PET-MAD ran with D3 dispersion. The slab is Mo100, with its lowest 50 atoms held, in a cell of 1.75 nm² by 25 Å, with a dipole correction. Its k-mesh is 2×2 shifted for structures and 3×3 for energies, which are extrapolated from a Gaussian smearing of 0.2 eV. Each energy had a search for lower electronic states. rev-vdW-DF2's also tested for a magnet, and the other methods have spin only where it found one. In a bond or a structure the slab's atoms are marked (s) and the layer's (l), and z is from the slab's highest atom under the layer alone. Atoms count as bonded within 1.22 times the sum of their covalent radii plus 0.1 Å, and hollows of different stacking aren't told apart. Wavenumbers are with the slab held still, so by the reduced mass the stretch of a bond to one of its atoms is too low, by up to about half where that atom is much the lighter. The layer is held still too, so the stretch of a heavy atom's bond to one of its light atoms can be several times too low. The layer's copies are spectators, and whatever the equation names is added to them. Every structure has that same count, which stay whole on the slab but are arranged anew, and its energy is taken against the layer alone, as its own search arranged it, which needn't be the lowest way. What is added can squeeze the spectators into the rest of a small cell, which can cost more than on a wide face at this coverage. Only a metal atom that is added, bare or in a complex, may bond to spectators, and not if one of its ligands is their like. Any other bond to one counts as another species, and so as another step. Whether such a layer would form, or last at a process's temperature, isn't tested here. Each reactant and product is at its lowest found, in a cell of its own with the whole layer. But MoHCp(CO)3* was sought by landing the free molecule, so a lower form may lie behind a barrier. A path may pass through such a form, and the values still count from the given one.", "the_layer_alone_in_rev-vdW-DF2": {"copies_by_their_bonds": {"C to 1 Mo": 5, "C to 3 Mo": 4, "C to 2 Mo": 3, "C to 2 Mo; O to 1 Mo": 2, "C to 3 Mo; O to 1 Mo": 1, "C to 4 Mo; O to 2 Mo": 1}}, "search": "The learned potential PET-MAD began 18 scans and 40 guesses with the bonds half made, tried tops in 80 further arrangements of the spectators, and refined the lowest. DFT tried 3 of its lowest paths, and a lower one may exist. Moves between sites, of the spectators too, are taken to be faster than the step.", "known_errors": ["Against 15 barriers of small molecules on Ru, Rh, Ir and NiAl, derived from measurements (three are those of functionals that match molecular beams, one of them RPBE), the mean absolute error was 0.41 eV (46% of the mean size) in rev-vdW-DF2, 0.50 (55%) in r²SCAN+rVV10, 0.35 (39%) in optB88-vdW and 0.16 (18%) in RPBE. On average rev-vdW-DF2 put the 7 from the gas 0.56 eV (77%) too low, the 5 splittings on the surface 0.29 eV (31%) too low and the 3 recombinations 0.28 eV (22%) too high. In rev-vdW-DF2, 29 differences between them of over 0.2 eV (0.87 on average) were 58% off, and 86% had the right sign. So rev-vdW-DF2 missed our pass mark (0.2 eV and 25%, with differences under 50% off and 85% right in sign). RPBE met it. Trends between faces are barely tested. No measured case had a halogen, a precursor or a large ligand, or was on Mo or a silicide.", "In all 26 whole reactions that were checked against tabulated enthalpies (of metal halides, carbonyls and RuO₄), all four methods put the way from the gaseous precursor to the film too far uphill, by a mean 1.6 to 1.9 eV a molecule (47% to 57% of the mean size). Their spread doesn't show this error, and how it's shared among the steps is unknown.", "That check is of clean faces. Among spectators only two values were checked, water's binding among O on Ru and CO's barrier to burning among O on Rh (with 0.44 of a layer, against the measured 0.5), and the mean absolute error was 0.18 eV (20% of the mean size) in rev-vdW-DF2, 0.33 (37%) in r²SCAN+rVV10, 0.18 (21%) in optB88-vdW and 0.27 (30%) in RPBE. These are too few for a pass.", "A lower arrangement may exist. A fragment that is no step's reactant has seldom had such a start.", "Of 161 random states and tops on covered faces, a search twice as long from another seed found one lower by over 0.1 eV for 29 (18%), by 1.12 eV at most, and only a higher one for 25. It found one for 1 of the 2 that had none.", "In 14 random cases with no spin in the narrower cells, VASP's r²SCAN+rVV10 gave the saddles' heights over their two ends within 0.008 eV of this program's on average (1.0% of their mean size), and 0.04 eV at worst."], "outcome": "The top is a saddle that was converged on DFT's forces, with a negative curvature along its mode. DFT relaxations from its two sides gave the structures before and after it. Those could stop at 0.05 eV/Å, so either may be a shelf and no true minimum.", "top_above_the_reactants_eV": {"covered": {"rev-vdW-DF2": 0.1, "r²SCAN+rVV10": 0.1, "optB88-vdW": 0.04, "RPBE": 0.06, "range": "0.06 eV, of values near zero (0.06 eV without RPBE)"}, "clean": {"rev-vdW-DF2": 0.01, "r²SCAN+rVV10": 0.01, "optB88-vdW": 0.01, "RPBE": 0.01}}, "top_above_the_free_molecule_eV": {"covered": {"rev-vdW-DF2": -4.04, "r²SCAN+rVV10": -4.49, "optB88-vdW": -3.94, "RPBE": -0.53, "range": "3.96 eV, 122% of their mean size (0.55 eV without RPBE)", "signs": "agree"}, "clean": {"rev-vdW-DF2": -5.47, "r²SCAN+rVV10": -5.97, "optB88-vdW": -5.22, "RPBE": -2.88}}, "rise_of_the_top_from_the_clean_face_eV": {"rev-vdW-DF2": 1.42, "r²SCAN+rVV10": 1.48, "optB88-vdW": 1.28, "RPBE": 2.35, "range": "1.07 eV, 66% of their mean size (0.20 eV without RPBE)", "signs": "agree"}, "rates": {"about": "By transition-state theory, at kT/h over the highest in free energy of the top and the two sides, with no tunnelling, diffusion or count of equivalent paths. Where two fragments meet, a constant is per site, and is to be multiplied by both coverages. The adsorbate's atoms vibrate harmonically on a rigid slab, with imaginary modes and those under 50 cm⁻¹ raised to that, which understates the entropy of what is loosely bound. They leave out the layer's own vibrations and the entropy of its arrangements. The products apart have no energy here, so no rise to them is counted.", "°C": [200, 300, 400], "forward": {"rev-vdW-DF2_zero_point_change_to_the_top_eV": -0.04, "rev-vdW-DF2_prefactor_over_the_top_at_300_°C_per_s": "7.0e+12", "log10_rate_constant_per_s": {"rev-vdW-DF2": [12.2, 12.4, 12.5], "r²SCAN+rVV10": [12.1, 12.3, 12.4], "optB88-vdW": [12.8, 12.8, 12.9], "RPBE": [12.6, 12.7, 12.8], "range": [0.7, 0.5, 0.5], "range_without_RPBE": [0.7, 0.5, 0.5]}}, "from_the_gas": {"about": "Of an ideal gas that is trapped at every collision, and then either leaves or takes this step, on 15 sites a nm². It assumes a free way to where the path begins, which may be a ready hole in the layer, so the real chance may be orders of magnitude lower.", "collisions_per_site_and_s_at_10_Pa": [5100.0, 4700.0, 4300.0], "log10_chance_per_collision_if_the_way_in_is_free": {"rev-vdW-DF2": [0.0, 0.0, 0.0], "r²SCAN+rVV10": [0.0, 0.0, 0.0], "optB88-vdW": [0.0, 0.0, 0.0], "RPBE": [-2.5, -3.5, -4.1], "range": [2.5, 3.5, 4.1], "range_without_RPBE": [0.0, 0.0, 0.0]}}}, "in_rev-vdW-DF2": {"apart": {"MoHCp(CO)3*": "Mo to 3 Mo; C to 3 Mo (×2); O to 2 Mo (×2); C to 2 Mo; O to 1 Mo; H to 1 Mo"}, "along_the_path": {"before": {"eV_against_the_top_on_the_structures_mesh": -0.11, "parting_Mo1–H18_Å": 1.88, "bonded": "Mo to 3 Mo; C to 3 Mo (×3); O to 2 Mo (×2); O to 1 Mo; H to 1 Mo"}, "top": {"eV_against_the_top_on_the_structures_mesh": 0.0, "parting_Mo1–H18_Å": 2.35, "bonded": "Mo to 3 Mo; C to 3 Mo (×3); O to 2 Mo (×2); O to 1 Mo; H to 1 Mo"}, "after": {"eV_against_the_top_on_the_structures_mesh": -0.38, "parting_Mo1–H18_Å": 3.49, "bonded": "Mo to 3 Mo; C to 4 Mo; O to 2 Mo (×2); C to 3 Mo (×2); O to 1 Mo; H to 3 Mo"}}, "at_the_top": {"bonds_to_the_slab_Å": {"Mo1–Mo(s)": [2.78, 3.02, 3.03], "C12–Mo(s)": [2.09, 2.37, 2.47], "O13–Mo(s)": [2.21, 2.27], "C14–Mo(s)": [2.25, 2.28, 2.31], "O15–Mo(s)": [2.1], "C16–Mo(s)": [2.27, 2.3, 2.32], "O17–Mo(s)": [2.12, 2.29], "H18–Mo(s)": [1.79]}, "own_bonds_Å": {"Mo1–C2": 2.34, "Mo1–C4": 2.34, "C2–C4": 1.43, "Mo1–C6": 2.35, "C4–C6": 1.43, "Mo1–C8": 2.35, "C6–C8": 1.43, "Mo1–C10": 2.33, "C2–C10": 1.43, "C8–C10": 1.42, "Mo1–C12": 2.07, "C12–O13": 1.29, "Mo1–C14": 2.04, "C14–O15": 1.28, "Mo1–C16": 2.0, "C16–O17": 1.34}, "bader_charge_e": -2.28, "bader_charges_e": {"Mo1": 1.37, "C2": -0.12, "C4": -0.11, "C6": -0.12, "C8": -0.11, "C10": -0.11, "C12": 0.05, "O13": -1.1, "C14": -0.05, "O15": -1.06, "C16": -0.16, "O17": -1.07}, "work_function_eV": {"the_layer_alone": 6.41, "with_it": 5.8}, "wavenumbers_cm-1": "484i 40 85 98 139 155 156 218 226 239 297 318 324 332 337 342 368 378 404 431 449 478 496 526 590 596 613 728 824 825 837 857 867 930 937 1005 1006 1055 1056 1114 1125 1250 1279 1298 1349 1354 1416 1418 1486 3141 3145 3151 3161 3174", "to_the_nearest_spectators_Å": ["H3–O(l) 2.30", "H18–C(l) 2.41", "H18–C(l) 2.49"], "structure_Å": "Mo1 0.00 0.00 2.25; C2 -0.12 -1.12 4.30; H3 -0.21 -2.20 4.33; C4 1.10 -0.38 4.28; H5 2.11 -0.80 4.29; C6 0.78 1.01 4.22; H7 1.49 1.83 4.18; C8 -0.64 1.12 4.21; H9 -1.20 2.05 4.15; C10 -1.20 -0.19 4.24; H11 -2.26 -0.44 4.23; C12 -0.44 1.81 1.35; O13 -0.51 3.07 1.62; C14 1.50 -1.13 1.44; O15 2.43 -1.86 1.94; C16 -1.57 -0.85 1.34; O17 -2.89 -0.90 1.54; H18 1.51 1.54 1.31; Mo(s) -0.07 -1.97 -0.03; Mo(s) -0.97 0.61 -0.28; Mo(s) 1.84 0.50 -0.11; Mo(s) -1.85 3.19 -0.14; Mo(s) 0.85 3.06 -0.19; Mo(s) 2.79 -2.12 -0.12; Mo(s) -2.74 -2.06 -0.22; Mo(s) -3.69 0.44 -0.13; O(l) -0.25 -3.84 2.72; C(l) 3.83 1.03 1.70; C(l) 2.64 3.75 1.50"}}, "doubts": ["The barrier to getting through the layer from the gas has no estimate here, and may be what limits this step.", "Some of these results are doubtful; see the notes after them."], "notes_on_the_results": {"doubts": ["In rev-vdW-DF2 1 of 4 starts of MoHCp(CO)3* on the clean face didn't stay as they were. The lowest of those became MoCp(CO)3* + H*, 1.11 eV below the given state, which may be short-lived.", "On PET-MAD 49 of 112 starts of MoHCp(CO)3* on the clean face broke up, so it may split as it lands. Its state is only the lowest that stayed whole."]}, "run_times": ["a search for a fragment's layers with the learned potential PET-MAD (166 atoms): 9,360 s on 16 vCPUs (AMD EPYC).", "anneals by molecular dynamics, and relaxations with a learned potential, and not DFT (132 atoms): 78 s on one shared H100.", "relaxations with a learned potential, and not DFT (132 atoms): 2 s on one shared H100.", "rev-vdW-DF2 relaxation of a slab in our DFT code, 4 runs (132 atoms): 332 to 587 s each on 16 vCPUs (AMD EPYC, Intel Xeon).", "rev-vdW-DF2 single point on a slab in our DFT code, with a search for lower electronic states, 3 runs (132 atoms): 94 to 720 s each on 16 vCPUs (AMD EPYC).", "a search for a fragment's poses with the learned potential PET-MAD (118 atoms): 1,747 s on 16 vCPUs (AMD EPYC).", "a search for a step's saddles with the learned potential PET-MAD, 2 runs (118 to 150 atoms): 792 to 2,983 s each on 16 vCPUs (AMD EPYC, Intel Xeon).", "a search for a fragment's poses among spectators with the learned potential PET-MAD (150 atoms): 2,906 s on 16 vCPUs (AMD EPYC).", "rev-vdW-DF2 search for a saddle and its ends in our DFT code, with the learned potential PET-MAD choosing the steps (150 atoms): 3,638 s on 16 vCPUs (Intel Xeon).", "r²SCAN+rVV10 single point on a slab in our DFT code, with a search for lower electronic states, 2 runs (132 to 150 atoms): 402 to 495 s each on 16 vCPUs (AMD EPYC, Intel Xeon).", "optB88-vdW single point on a slab in our DFT code, with a search for lower electronic states, 2 runs (132 to 150 atoms): 175 to 203 s each on 16 vCPUs (Intel Xeon).", "RPBE single point on a slab in our DFT code, with a search for lower electronic states, 2 runs (132 to 150 atoms): 113 to 148 s each on 16 vCPUs (AMD EPYC).", "a run of our DFT code that needed more memory (150 atoms): 706 s on 16 vCPUs (Intel Xeon).", "rev-vdW-DF2 single point on a slab in our DFT code, with a search for lower electronic states (150 atoms): 570 s on 32 vCPUs (Intel Xeon).", "rev-vdW-DF2 force constants of an adsorbate by finite differences in our DFT code, 3 runs (150 atoms): 1,301 to 2,019 s each on 16 vCPUs (AMD EPYC, Intel Xeon)."]}